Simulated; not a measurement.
{"series": "Fluorite oxides with 2 Ti on cation sites, in a cell of 32 formula units, as a (001) film at +1% strain", "what_changes": "the host", "about": "These values are gathered from the members' own records, and the series may have further members that aren't given here. A pair of members is compared in the methods that have both. The methods disagree on it if two put it in opposite orders, each by more than any stated margin, and it's otherwise too close to tell if one is within that margin. Signs are counted likewise. A percentage is null where the mean size is within the margin. Agreement between methods doesn't show that they're right.", "quantities": [{"quantity": "the monoclinic (P2₁/c) phase's energy over that of the polar phase in the film's named orientation, in meV per formula unit"}, {"quantity": "the tetragonal (P4₂/nmc) phase's energy over that of the polar phase in the film's named orientation, in meV per formula unit"}, {"quantity": "the best-oriented polar phase's energy over that of the polar phase in the film's named orientation, in meV per formula unit"}, {"quantity": "the polar phase's gap, in eV", "methods_and_checks": ["DFT, from structures that the learned potential PET-MAD proposed. Each semilocal functional has its own relaxations, and any other method is a single point on those of r²SCAN+rVV10. A film is a bulk cell, strained from its own composition's stress-free polar phase. The gap counts a defect's level. The nearest checks against measurements follow. The HSE06 gap, against a film of Hf0.5Zr0.5O2: 6% too high on 1 value (mark 10%). This met our marks."], "members": [{"member": "Hf0.5Zr0.5O2", "PBEsol": 3.01, "LDA": 3.02, "HSE06": 4.68}, {"member": "HfO2", "PBEsol": 3.0, "LDA": 3.01, "HSE06": 4.66}, {"member": "ZrO2", "PBEsol": 3.04, "LDA": 3.04, "HSE06": 4.71}], "agreement": {"margin": 0.03, "all methods": {"on_each_member's_sign": {"agree": 3, "disagree": 0}, "on_each_pair's_order": {"agree": 0, "disagree": 0, "too_close_to_tell": 3}}}}, {"quantity": "the barrier to uniform reversal across the cation planes, in meV per formula unit"}, {"quantity": "the barrier on the lowest free path found, in meV per formula unit"}, {"quantity": "the polarisation that reverses by the tetragonal structure, in μC/cm²", "methods_and_checks": ["DFT, from structures that the learned potential PET-MAD proposed. Each semilocal functional has its own relaxations, and any other method is a single point on those of r²SCAN+rVV10. A film is a bulk cell, strained from its own composition's stress-free polar phase. The nearest checks against measurements follow, for r²SCAN+rVV10. The polarisation by the tetragonal route, against spontaneous ones inferred from Y-doped HfO2 films: 12% off on 3 values (mark 20%). This met our marks. That polarisation, against √3 times the remanent one of (111) HfO2 films with Ce, Y or Zr: 2.1 times as large on 5 values (mark 20%); the changes are 46% off; 2 of 2 go the right way. This missed our marks. A remanent value counts only the part of a film that is polar and switches."], "members": [{"member": "Hf0.5Zr0.5O2", "PBEsol": 49.5, "LDA": 53.6}, {"member": "HfO2", "PBEsol": 50.1, "LDA": 54.1}, {"member": "ZrO2", "PBEsol": 48.5, "LDA": 52.9}], "agreement": {"margin": 0.3, "all methods": {"on_each_member's_sign": {"agree": 3, "disagree": 0}, "on_each_pair's_order": {"agree": 3, "disagree": 0}}}}, {"quantity": "the polarisation that reverses across the cation planes, in μC/cm²", "methods_and_checks": ["DFT, from structures that the learned potential PET-MAD proposed. Each semilocal functional has its own relaxations, and any other method is a single point on those of r²SCAN+rVV10. A film is a bulk cell, strained from its own composition's stress-free polar phase. The nearest checks against measurements follow, for r²SCAN+rVV10. The polarisation by the tetragonal route, against spontaneous ones inferred from Y-doped HfO2 films: 12% off on 3 values (mark 20%). This met our marks. That polarisation, against √3 times the remanent one of (111) HfO2 films with Ce, Y or Zr: 2.1 times as large on 5 values (mark 20%); the changes are 46% off; 2 of 2 go the right way. This missed our marks. A remanent value counts only the part of a film that is polar and switches."], "members": [{"member": "Hf0.5Zr0.5O2", "PBEsol": 70.5, "LDA": 68.3}, {"member": "HfO2", "PBEsol": 70.6, "LDA": 68.6}, {"member": "ZrO2", "PBEsol": 70.9, "LDA": 68.3}], "agreement": {"margin": 0.3, "all methods": {"on_each_member's_sign": {"agree": 3, "disagree": 0}, "on_each_pair's_order": {"agree": 0, "disagree": 0, "too_close_to_tell": 3}}}}]}